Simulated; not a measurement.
{"formula": "VF5", "space_group": "P2_1", "property": "band gap", "method": {"name": "HSE06, without phonons or spin–orbit coupling, but for the values that name the coupling", "program": "dft", "known_error": "We have no test on such crystals, and in our tests on other compounds of early transition metals HSE06 was usually wider than the measured gap, mostly an edge of absorption, by 0.4 to 1.0 eV."}, "notes": ["HSE06's band edges were sought on its k-mesh, at points where the ground state's bands lie at or near their edges, and where its own levels pointed to a narrower gap. So a place that symmetry doesn't fix is usually taken from those bands, and is only rough.", "Coordinates of k are in the reciprocal axes of the conventional cell."], "caution": "The crystal's structure or ground state is in some doubt; see the notes after the results.", "values": {"band_gap_eV": 4.92, "gap_type": "indirect, but nearly direct", "valence_top_at": "near k = (0.2, 0, 0)", "conduction_bottom_at": "zone-boundary point k = (0, 0, 0.5)", "least_direct_gap_eV": 4.93, "least_direct_gap_at": "zone-boundary point k = (0, 0, 0.5)", "band_gap_with_spin_orbit_eV": 4.92}, "structure": {"cell": {"a": 5.126, "b": 8.745, "c": 6.893, "beta": 94.69}, "sites": [["V", "2a", 0.1783, 0, 0.0444], ["V", "2a", 0.2779, 0.401, 0.5764], ["F", "2a", 0.2097, 0.8274, 0.9277], ["F", "2a", 0.1643, 0.1348, 0.2272], ["F", "2a", 0.0374, 0.5808, 0.1247], ["F", "2a", 0.0988, 0.4017, 0.8319], ["F", "2a", 0.4579, 0.0754, 0.9663], ["F", "2a", 0.4391, 0.3999, 0.3716], ["F", "2a", 0.4095, 0.8894, 0.2536], ["F", "2a", 0.032, 0.9095, 0.5339], ["F", "2a", 0.3021, 0.5955, 0.6208], ["F", "2a", 0.2727, 0.2057, 0.6143]], "relaxed_in": "r²SCAN+rVV10", "starting_structure": "a calculated one from the Materials Project"}, "ground_state": {"method": "r²SCAN+rVV10", "program": "dft", "energy_above_hull_meV_per_atom": 0, "band_gap_eV": 3.4, "magnetic_order": "none"}, "notes_on_the_results": {"notes": ["Spin–orbit coupling doesn't change the gap in r²SCAN on this structure, and so is taken not to change HSE06's.", "The remaining notes are on the crystal's structure and ground state.", "The crystal's relaxation moved far from the starting structure."]}, "run_times": {"this_property": ["HSE06 single point with band energies (24 atoms, 24 k-points, bands at 6 k-points): 27 s on 16 vCPUs (AMD EPYC).", "r²SCAN single point (24 atoms, 36 k-points): 17 s on 4 vCPUs (AMD EPYC).", "r²SCAN single point (24 atoms, 120 k-points): 16 s on 16 vCPUs (AMD EPYC).", "r²SCAN single point with band energies, 2 runs (24 atoms, 36 k-points): 16 s (bands at 57 k-points) and 20 s (bands at 95 k-points) on 16 vCPUs (AMD EPYC).", "r²SCAN single point with band energies (24 atoms, 36 k-points, bands at 15 k-points): 20 s on 4 vCPUs (AMD EPYC).", "r²SCAN+SOC single point with band energies (24 atoms, 36 k-points, with a search for the band edges over many further k-points): 75 s on 16 vCPUs (AMD EPYC).", "Together these used 44 vCPU-minutes.", "Of these, the runs added for a study of the band edges with spin–orbit coupling (methods run: r²SCAN, r²SCAN+SOC) used 36 vCPU-minutes.", "A calculation may also rest on runs that weren't added for it."]}}